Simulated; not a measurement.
{"formula": "KAu(N3)4", "space_group": "C2/c", "property": "orbital make-up of the electronic states", "method": {"name": "r²SCAN, with Löwdin's projections of the states", "program": "our DFT code", "known_error": "In our tests on 61 crystals, our DFT code and VASP agreed within 0.05 eV on a centre and 1 point on a share nine times in ten, but another choice of orbitals often changes a share by 10 to 60% of itself, and typically moves a centre by 0.1 eV, or by 0.3 for an early metal's d and 0.7 for a metal's p."}, "notes": ["Our DFT code projects the states on free atoms' orbitals, made orthogonal by Löwdin's method, and our own script averages over energy, so counts and shares are approximate.", "A shell's centre is the mean energy of the middle 80% of its filled states, over all its element's atoms, and its marks are the means around their 10% and 90% points. Its count includes its share of the bonds, so a formally empty shell has one too.", "What a shell has below the lowest energy that is counted, as in the 2s bands of N, O and F, is left out, so its count can be short.", "Energies are from the valence-band top, and states are counted down to −12 eV, or −17 for K 3p. A shell may have gaps between its marks, so its centre is a mean and needn't be a level. Weight in a distant band can pull a mark far out, and the centre too.", "The shares of the highest filled and the lowest empty state are means over any states that are degenerate with them. Those within 0.3 eV can differ, since a flatter band nearby can outweigh that state.", "The rest of the states lies in shells that aren't named, such as most elements' outer s, or in no orbital, as between the atoms. Most metals' empty p shells aren't projected on, so their neighbours' counts and shares take in part of that weight.", "These states are calculated without spin–orbit coupling, which would split Au 5d.", "The remaining notes are on the crystal's structure and ground state.", "r²SCAN makes azides too stable beside N₂. So an azide can seem stable though the real one would release energy by giving off N₂.", "The gap in r²SCAN is typically 20 to 30% too narrow, by our tests."], "structure": {"cell": {"a": 10.767, "b": 10.444, "c": 7.651, "beta": 91.94}, "sites": [["K", "4e", 0, 0.0814, 0.25], ["Au", "4e", 0, 0.4924, 0.25], ["N", "8f", 0.0909, 0.1734, 0.9234], ["N", "8f", 0.1069, 0.2747, 0.8713], ["N", "8f", 0.1204, 0.3459, 0.3171], ["N", "8f", 0.1355, 0.3786, 0.8167], ["N", "8f", 0.1884, 0.099, 0.5455], ["N", "8f", 0.2177, 0.3775, 0.3877]], "relaxed_in": "r²SCAN", "starting_structure": "a calculated one from the Materials Project"}, "values": {"filled_shells": {"K 3p": {"electrons_per_atom": 6.0, "centre_eV": -11.89, "lower_mark_eV": -12.0, "upper_mark_eV": -11.8}, "Au 5d": {"electrons_per_atom": 9.1, "centre_eV": -4.0, "lower_mark_eV": -8.1, "upper_mark_eV": -2.0}, "N 2p": {"electrons_per_atom": 3.2, "centre_eV": -4.66, "lower_mark_eV": -7.9, "upper_mark_eV": -0.4}}, "shares_within_0.3_eV_of_the_valence_band_top_percent": {"N 2p": 89, "Au 5d": 9, "the rest": 1}, "shares_within_0.3_eV_of_the_conduction_band_bottom_percent": {"N 2p": 66, "Au 5d": 25, "the rest": 9}, "shares_of_the_highest_filled_state_percent": {"N 2p": 89, "Au 5d": 9, "the rest": 1}, "shares_of_the_lowest_empty_state_percent": {"N 2p": 65, "Au 5d": 26, "the rest": 9}}, "ground_state": {"method": "r²SCAN", "program": "our DFT code", "energy_above_hull_meV_per_atom": 572, "magnetic_order": "none"}, "notes_on_the_results": {"notes": ["The highest energy at which K 3p holds most of the states is −11.80 eV, and the next band begins 2.35 eV above that."]}, "run_times": {"this_property": ["Our DFT code, r²SCAN single point with density of states (28 atoms, 4×4×4 k-mesh, 8×8×8 k-mesh for the density of states): 33 s on 16 vCPUs (AMD EPYC)."]}}